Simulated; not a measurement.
{"formula": "BaSrMgSi2O7", "space_group": "P2_1", "property": "large polarons", "method": {"name": "r²SCAN, by Fröhlich's model and Feynman's solution of it, from the band masses, the Born charges and the vibrations at Γ", "program": "dft", "known_error": "In our tests on six simple semiconductors and halides, the electrons' coupling lay within 20% of the value that follows from measurements in five (listed by Devreese, arXiv:cond-mat/0004497) and was half of it in CuCl (whose measured phonon we took from memory), and holes, edges of d or f bands and compounds of Pb, Bi or Po weren't tested."}, "notes": ["Masses are in electron masses, at the polar phonons' energy from each band edge, and α is the Fröhlich coupling. The model leaves out short-range forces, which can trap a carrier whatever its α.", "Here k is in the reciprocal vectors of the cell that is given.", "The remaining notes are on the crystal's structure and ground state.", "The gap in r²SCAN is typically 20 to 30% too narrow, by our tests."], "structure": {"cell": {"a": 5.275, "b": 8.122, "c": 8.126, "beta": 90.91}, "sites": [["Ba", "2a", 0.0131, 0, 0.0881], ["Sr", "2a", 0.0042, 0.6662, 0.4162], ["Mg", "2a", 0.4979, 0.8335, 0.747], ["Si", "2a", 0.4446, 0.4708, 0.6016], ["Si", "2a", 0.4562, 0.1952, 0.8767], ["O", "2a", 0.2397, 0.6911, 0.1273], ["O", "2a", 0.2513, 0.9727, 0.4045], ["O", "2a", 0.2953, 0.4111, 0.4347], ["O", "2a", 0.3109, 0.0274, 0.8189], ["O", "2a", 0.3122, 0.642, 0.6613], ["O", "2a", 0.3357, 0.2551, 0.0503], ["O", "2a", 0.3492, 0.3333, 0.7404]], "relaxed_in": "r²SCAN", "starting_structure": "a calculated one from the Materials Project"}, "values": {"electron_frohlich_coupling": 2.69, "electron_polaron_binding_meV": 148, "electron_polaron_mass_m_e": 0.8, "hole_frohlich_coupling": 11.0, "hole_polaron_binding_meV": null, "hole_polaron_mass_m_e": null, "mean_longitudinal_polar_phonon_meV": 53}, "ground_state": {"method": "r²SCAN", "program": "dft", "energy_above_hull_meV_per_atom": 1, "magnetic_order": "none"}, "notes_on_the_results": {"notes": ["ε∞ is 2.77 and ε₀ is 7.86, and 1/ε∞ − 1/ε₀, as a mean over directions, is 0.233. The longitudinal polar modes that screen most lie between 21 and 128 meV. One mean stands for them only roughly.", "Electrons, at Γ: the conductivity mass is 0.47, and α uses ⟨√m⟩² = 0.47. Summed over the polar modes, α is 2.69, and with a mean phonon of 53 meV the length √(ħ/2mω) is 12.4 Å. The polaron is bound by 148 meV, and its mass is 0.80.", "Holes, at the zone-boundary point k = (0.5, 0, −0.5): the conductivity mass is 4.7, and α uses ⟨√m⟩² = 7.6, over 2 bands. Summed over the polar modes, α is 10.98, and with a mean phonon of 53 meV the length √(ħ/2mω) is 3.1 Å. The polaron is bound by 829 meV, and its mass is 2900. With the band's anisotropy, the coupling is taken to add to the polaron's mass as α = 14.15 would in a round band. The bands' mixing, which is left out, would make the polaron heavier. By direction and band, the masses run from about 2.2 to 130 or more, so one mass stands for them only roughly. The polaron's binding and mass count as no value, since so strongly coupled a carrier may well trap itself and hop, which a large polaron's model doesn't describe. Another valley at a point near k = (0.17, 0, 0.29), 0.12 eV further from the gap, is left out."]}, "run_times": {"this_property": ["r²SCAN DFPT Γ-point phonons, permittivity and Born charges with their ground state (24 atoms, 24 k-points, further k-points of its own for the field's response): 59 s on 16 vCPUs (AMD EPYC).", "r²SCAN single point with band energies, 2 runs (24 atoms, 24 k-points, bands at 105 k-points): 23 to 29 s each on 16 vCPUs (AMD EPYC).", "r²SCAN single point with band energies, 3 runs (24 atoms, 24 k-points): from 14 s (bands at 1 k-point) to 28 s (bands at 11 k-points) on 4 vCPUs (AMD EPYC), summing to 65 s.", "Together these used 34 vCPU-minutes."]}}